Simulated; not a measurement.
{"formula": "DyCdInCl6", "space_group": "P-31c", "property": "refractive index and optical absorption", "method": {"name": "r²SCAN+rVV10 by independent particles, moved to HSE06's gap, without excitons, local fields, phonons or spin–orbit coupling", "program": "our DFT code", "known_error": "We have no test with 4f electrons held in the core, and in our tests on 54 other crystals with direct gaps over 1.2 eV, it missed the refractive index measured below the gap by 3% on average."}, "notes": ["The 4f electrons of Dy are held in the core, so every transition from or to them is missing, and the real crystal can absorb light below these onsets.", "Spin–orbit coupling, which is left out, may lower the onsets.", "The onsets share the error of HSE06's gap. In our tests on six semiconductors with 4f electrons in the core, HSE06's gap was narrower than the measured one, mostly an edge of absorption, by 0.35 eV on average and by up to 0.6.", "The remaining notes are on the crystal's structure and ground state.", "Dy is calculated as trivalent, with its 4f electrons held in the core, so their moment and levels are left out. Its PAW file is pslibrary's, regenerated with an added f projector that was set by agreement with VASP.", "The gap in r²SCAN+rVV10 is usually too narrow, but the 4f levels that are left out, above all Pr's and Tb's, can really lie inside a wide gap, and make the real one narrower still."], "structure": {"cell": {"a": 6.857, "c": 13.228}, "sites": [["Dy", "2c", "1/3", "2/3", 0.25], ["Cd", "2d", "2/3", "1/3", 0.25], ["In", "2b", 0, 0, 0], ["Cl", "12i", -0.0007, 0.3745, 0.1353]], "relaxed_in": "r²SCAN+rVV10", "starting_structure": "a calculated one from the Alexandria database"}, "values": {"refractive_index_at_long_wavelengths": 1.85, "electronic_permittivity": 3.42, "refractive_index_at_589_nm": 1.9, "birefringence_at_long_wavelengths": 0.004, "birefringence_at_589_nm": 0.003, "abbe_number": 22, "onset_of_direct_absorption_at_1_per_μm_eV": 3.96, "onset_above_band_gap_eV": 0.19, "onset_of_direct_absorption_at_10_per_μm_eV": 4.76, "direct_absorption_at_589_nm_per_μm": 0, "efficiency_of_an_ideal_solar_cell_0.5_μm_thick_by_direct_absorption_percent": 0.2}, "ground_state": {"method": "r²SCAN+rVV10", "program": "our DFT code", "energy_above_hull_meV_per_atom": 40, "magnetic_order_without_4f_moments": "none"}, "notes_on_the_results": {"notes": ["Every transition is moved up by 0.64 eV, which makes the least direct gap 3.77 eV, as in HSE06. That is also its band gap.", "The transition across r²SCAN+rVV10's least direct gap, at Γ, is weak: its Kane energy 2|p|²/m is 0.71 eV, as a mean over polarisations (0.00 across c and 2.1 along c). The first transition at that point whose mean Kane energy is 1 eV or more lies 0.96 eV higher.", "Some polarisation reaches 1 per μm at 3.79 eV, and at 4.18 eV all of them do, a spread of 0.39 eV. By axis, it is first reached at 4.18 eV across c and 3.79 eV along c.", "Up to 11 eV, the mean ε₂, smoothed by 0.1 eV, has 5 peaks, of which the lowest in energy and the most prominent are 0.77 at 4.4 eV, 3.8 at 5.0 eV, 4.0 at 7.6 eV and 4.5 at 9.8 eV."]}, "run_times": {"this_property": ["Our DFT code, HSE06 single point with band energies (18 atoms, 12 k-points, bands at 4 k-points): 3.1 min on 16 vCPUs (Intel Xeon).", "Our DFT code, r²SCAN+rVV10 single point with independent-particle optics (18 atoms, 48 k-points, 191 bands, k·p interpolation between the k-points): 3.4 min on 4 vCPUs (Intel Xeon).", "Our DFT code, r²SCAN+rVV10 single point with independent-particle optics (18 atoms, 48 k-points, 1 k-point for the optics, 50 empty bands): 54 s on 4 vCPUs (Intel Xeon).", "Together these used 66 vCPU-minutes."]}}